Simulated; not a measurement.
{"formula": "Y6NiBi2", "space_group": "P-62m", "property": "a calculation that gave no result", "of": {"calculation": "magnetocrystalline anisotropy", "settings": {"functional": "r2SCAN", "self-consistent": false}}, "method": {"name": "magnetocrystalline anisotropy, for the crystal as relaxed in r²SCAN+rVV10", "program": "dft"}, "notes": ["The remaining notes are on the crystal's structure and ground state.", "r²SCAN+rVV10 can give a metal moments that are too large, or that the real one lacks, and can choose the wrong order."], "structure": {"cell": {"a": 8.383, "c": 4.092}, "sites": [["Y", "3f", 0.4022, 0, 0], ["Y", "3g", 0.7651, 0, 0.5], ["Ni", "1a", 0, 0, 0], ["Bi", "2d", "1/3", "2/3", 0.5]], "relaxed_in": "r²SCAN+rVV10", "starting_structure": "a calculated one from the Open Quantum Materials Database"}, "ground_state": {"method": "r²SCAN+rVV10", "program": "dft", "energy_above_hull_meV_per_atom": 4, "magnetic_order": "ferromagnetic"}, "notes_on_the_results": {"notes": ["The anisotropy is not settled, since the spins' response to spin–orbit coupling could not be solved."]}, "run_times": {"this_calculation": ["r²SCAN single point with force-theorem magnetic anisotropy, stopped by an error (9 atoms, 225 k-points, spin-polarised): 64 s on 16 vCPUs (AMD EPYC)."]}}